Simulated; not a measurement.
{"formula": "Cr2TaO6", "space_group": "P-31m", "property": "relaxed structure and formation energy", "method": {"name": "r²SCAN+U (U = 1 eV on Cr)", "program": "dft", "known_error": "On oxides and halides with a U in our tests, it missed measured formation enthalpies by 0.03 eV per atom and volumes by 1% on average. Its competing phases and elements may have used any of our builds. Put on one zero, their energies agreed within 0.13 meV per atom in nine of ten, but about one magnetic run in fifty ended in another state."}, "notes": ["A learned potential took the relaxation's first steps, and DFT finished it. No distortion of lower symmetry was looked for, except any that an order of spins or orbitals brings, so the crystal may be unstable against one.", "The values with spin–orbit coupling rest on a further run, with no atom moved and the spins started along c. All the others leave it out.", "The hull is built from a list of measured and predicted phases of these elements, in the same method. Most of those were relaxed by a learned potential and then loosely by DFT, which in a few left the potential's cell as it was.", "The energies of the metals with a U, and of O₂, F₂ and Cl₂, each have a shift that is fitted to measured formation enthalpies.", "The states at the Fermi level are averaged over about 0.1 eV.", "The formation energy is relative to Cr's fitted energy, bcc Ta and O₂'s fitted energy.", "Our list of phases has no other structure of this formula, so none was compared.", "r²SCAN+U can choose the wrong magnetic order, or give one to a crystal that really has none."], "caution": "Some of these results are doubtful; see the notes after them.", "structure": {"cell": {"a": 4.885, "c": 4.405}, "sites": [["Cr", "2c", "1/3", "2/3", 0], ["Ta", "1b", 0, 0, 0.5], ["O", "6k", 0.3352, 0, 0.2412]], "relaxed_in": "r²SCAN+U (U = 1 eV on Cr)", "before_relaxation": {"source": "a calculated one from the Alexandria database", "space_group": "P-31m", "cell": {"a": 4.978, "c": 4.446}, "sites": [["Cr", "2c", "1/3", "2/3", 0], ["Ta", "1b", 0, 0, 0.5], ["O", "6k", 0.3327, 0, 0.243]]}}, "values": {"formation_energy_eV_per_atom": -2.559, "energy_above_hull_meV_per_atom": 50, "band_gap_eV": 0.0, "states_at_fermi_level_per_eV_per_atom": 0.5, "unenhanced_sommerfeld_coefficient_mJ_per_K2_per_mol_of_atoms": 1.18, "density_g_per_cm3": 6.95, "volume_Å3_per_atom": 10.11, "magnetic_order": "ferromagnetic", "kind_of_order_is_decided_in_this_method": true, "net_moment_μB_per_formula_unit": 5.0, "formation_energy_with_spin_orbit_eV_per_atom": -2.557, "band_gap_with_spin_orbit_eV": 0.0, "states_at_fermi_level_with_spin_orbit_per_eV_per_atom": 0.5, "dimensions_of_bonding": 3, "is_polar": false, "nearest_neighbours_Å": {"Cr–O": 1.94, "Ta–O": 2.0}, "neighbours": {"Cr": "6 O at 1.94 Å [CrO₆ octahedron, angles 87 to 93°]", "Ta": "6 O at 2.00 Å [TaO₆ octahedron]", "O": "2 Cr at 1.94 Å and 1 Ta at 2.00 Å"}, "shortest_distances_of_other_pairs_Å": {"Cr–Cr": 2.82, "Cr–Ta": 3.58}, "lowest_mixture_of_other_formulas": [{"formula": "CrTaO4", "space_group": "I4_1md", "share_of_atoms": 0.667, "formation_energy_eV_per_atom": -2.875, "structure_is_from": "the Materials Project"}, {"formula": "CrO2", "space_group": "P4_2/mnm", "share_of_atoms": 0.333, "formation_energy_eV_per_atom": -2.077, "structure_is_from": "the Materials Project"}], "energy_above_that_mixture_meV_per_atom": 50}, "notes_on_the_results": {"notes": ["Through its 6 O, Cr shares edges with 3 Cr, and corners with 6 Ta. Through its 6 O, Ta shares corners with 12 Cr.", "Occupations of the d shells' natural orbitals, out of 1 for each spin, with U = 1 eV on Cr: Cr, majority 0.93 × 2, 0.83, 0.34 × 2 and minority 0.27 × 2, 0.11 × 3.", "The electrons with a U may settle in several states, and this is the lowest that a search found in this cell.", "The crystal comes out as a metal with its U, which suits insulators: a U favours moments, and an order of charges or orbitals that would open a gap can be missed."]}, "run_times": {"relaxation_and_ground_state": ["The learned potential PET-OMat, first guess at the structure, which DFT may not use (9 atoms): 10 s on 4 vCPUs (AMD EPYC).", "r²SCAN+U single point, 23 runs: from 7 s (9 atoms, 80 k-points, spin-polarised, light settings) to 25 s (9 atoms, 150 k-points, spin-polarised) on 4 vCPUs (AMD EPYC), summing to 5.4 min.", "r²SCAN+U single point, 10 runs (spin-polarised): from 11 s (9 atoms, 1,100 k-points) to 75 s (36 atoms, 396 k-points) on 16 vCPUs (AMD EPYC), summing to 4.7 min.", "r²SCAN+U search for the lowest filling of the orbitals, 2 runs (9 atoms, 36 k-points, spin-polarised, light settings): 5 to 10 s each on 4 vCPUs (AMD EPYC).", "r²SCAN+U relaxation, 4 runs (spin-polarised): from 14 s (9 atoms, 576 k-points, 7 steps) to 65 s (36 atoms, 108 k-points, 8 steps) on 16 vCPUs (AMD EPYC), summing to 2.2 min.", "r²SCAN+U single point with band energies, 2 runs (9 atoms, 1,584 k-points, spin-polarised): 12 s (bands at 9 k-points) and 15 s (bands at 280 k-points) on 16 vCPUs (AMD EPYC).", "r²SCAN+U single point with density of states (9 atoms, 252 k-points, 2,016-point k-mesh for the density of states, spin-polarised): 11 s on 16 vCPUs (AMD EPYC).", "r²SCAN+U+SOC single point with density of states (9 atoms, 252 k-points, 2,016-point k-mesh for the density of states): 22 s on 16 vCPUs (AMD EPYC).", "Together these used 2.5 vCPU-hours."]}}